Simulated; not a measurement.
{"formula": "SrMn3(PO4)3", "space_group": "Imma", "property": "barrier to an ion's migration", "of": {"ion": "Sr", "charge": 2, "mechanism": "vacancy", "path": "the easiest that leads in all three directions"}, "method": {"name": "r²SCAN+U (U = 1.7 eV on Mn) in a supercell, on paths from nudged elastic bands in the learned potential PET-OMat", "program": "The DFT code, with UPET 0.3.1 and ASE 3.30 for the paths", "known_error": ""}, "notes": ["The barrier is the least energy, above the lowest form of one isolated vacancy, at which the hops that were found join into one network in three directions. The energy to make the vacancy, its binding to other defects, and zero-point motion are left out.", "The supercell has 152 atoms and repeats every 12.3 Å, with the crystal's lattice held. The vacancy is made by removing Sr²⁺, against a uniform background charge, so no polaron goes with it.", "The potential's own figures and the size corrections come from structures that the learned potential PET-OMat relaxed and DFT didn't. The potential was trained on PBE, and has no notion of charge.", "Each energy has its own size correction, for the strain between the defect and its periodic copies, which the potential finds in a cell of 304 atoms. The nearest copies lie hardly farther off in the larger cell, so it shows only part of the strain. By a sum over point charges, the charge's interaction with its copies makes the barrier too high by about 1.5 eV divided by the static permittivity, which wasn't calculated.", "The search follows a limited number of forms and hops, and can miss a lower path.", "Fixed settings of the search for hops, unless a run says otherwise: BFGS relaxes the defect's forms to 0.015 eV/Å or for 150 steps, whichever comes first. Each hop is first relaxed halfway along, in up to 5 of the roomiest ways past the atoms in between. Only hops that may bear on a barrier, and a few more, get a band, by one of those ways. Another way gets one only if its middle lies below that band's top, so a lower way can be missed. A band starts with 5 to 9 images between its ends, and has springs of 1 eV/Å² and the improved tangent. FIRE moves it to 0.3 eV/Å or for 25 steps, and then, with its top image climbing and looser limits for the others, to 0.04 eV/Å or for 80 steps. A band that passes a resting place is split there. A top image that hasn't settled is then moved on its own, by BFGS. A hop is given up if its ends relax to other places, if over 0.12 eV/Å is left on its top image, or if an atom jumps over 2.2 Å between images. In a larger cell BFGS relaxes each form and saddle to 0.01 eV/Å or for 110 steps, with a saddle kept from moving along its unstable mode, or along its band if none is found. It counts as lost there if its fastest atom's distance to one of its 4 nearest neighbours changes by over 0.3 Å. Any band still running 120 minutes into the search is stopped, and so is any relaxation at 180 minutes.", "Fixed settings of the denser bands in PET-OMat: up to 12 hops that still have no saddle, and may decide the easiest path or the barrier that was asked for, get such bands from two starts, and keep the lower. Those have 7 to 35 images between their ends, whatever number the run has set, and springs of 5 eV/Å². FIRE moves them whole for up to 250 steps, and only then do their top images climb, by BFGS. They are given up 220 minutes into the search, and in this potential the search's other two limits on time are 180 minutes longer than usual.", "Fixed settings of DFT's correction of a hop: it takes up to 10 quasi-Newton steps, which start from the potential's force constants and move no atom over 0.2 Å. They end once the next is predicted to change the energy by under 0.02 eV, or 0.06 after the last that is allowed, and that change is added. A saddle whose first forces reach 0.15 eV/Å (rms) is also tested by a step off it, if any step is left.", "The remaining notes are on the crystal's structure and ground state.", "In our tests on oxides of divalent Mn or Ni, the gap in r²SCAN with a U was mostly too narrow, by up to 1.8 eV.", "r²SCAN+U can choose the wrong magnetic order, or give one to a crystal that really has none."], "caution": "Some of these results are doubtful; see the notes after them.", "values": {"barrier_in_all_three_directions_eV": 2.58, "hops_calculated_in_DFT": [{"between": "two Sr sites", "length_Å": 5.5, "direction": "along ⟨201⟩", "saddle_above_the_lowest_form_eV": 2.58}], "neighbours_of_the_moving_ion": {"at_the_limiting_saddle": "4 O at 2.36 Å and 2 P at 2.84 Å", "nearest_other_atom_there": "O at 3.10 Å", "nearest_O_there_had_they_not_moved": "2.05 Å", "nearest_O_when_it_is_on_its_lattice_site": "8 at 2.66 to 2.72 Å"}, "size_correction_in_the_barrier_eV": 0.02, "by_the_learned_potential_alone": {"barrier_in_all_three_directions_eV": 2.65, "energies_along_the_limiting_hop_without_size_correction_eV": [0.01, 0.36, 0.98, 1.52, 2.16, 2.63, 2.13, 1.51, 0.92, 0.34, 0.0], "limiting_hop_bows_by_Å": 0.2}}, "structure": {"cell": {"a": 10.303, "b": 13.914, "c": 6.633}, "sites": [["Sr", "4e", 0, 0.25, 0.3948], ["Mn", "4a", 0, 0, 0], ["Mn", "8g", 0.25, 0.6323, 0.25], ["P", "4e", 0, 0.25, 0.9087], ["P", "8g", 0.25, 0.0734, 0.25], ["O", "8h", 0, 0.1604, 0.0411], ["O", "8i", 0.1173, 0.25, 0.7614], ["O", "16j", 0.1387, -0.0006, 0.1983], ["O", "16j", 0.2053, 0.1338, 0.4279]], "relaxed_in": "r²SCAN+U (U = 1.7 eV on Mn)", "starting_structure": "a measured one from the Crystallography Open Database"}, "ground_state": {"method": "r²SCAN+U", "program": "dft", "energy_above_hull_meV_per_atom": 0, "magnetic_order": "antiferromagnetic"}, "notes_on_the_results": {"notes": ["The path also needs 1 other kind of hop, with a lower saddle, which this calculation left to the potential.", "The supercell's net moment is 0.0 μB with the vacancy at rest, and 0.0 at the saddle. Each was started from one pattern of spins, and other states of the spins or orbitals, which weren't searched, could shift the barrier.", "On the potential's vacancy and saddle, r²SCAN+U found forces of 0.21 eV/Å (rms). Relaxing them in r²SCAN+U moved atoms by up to 0.15 Å. That took 1 step for the vacancy and 5 steps for the saddle.", "Of 6 candidate hops, the potential has a finished band for 4. The search dropped 2 of the 6 beforehand, for lying over about 5 eV halfway or for sliding to another resting place. With no correction for the cell's size, it has the limiting hop's top at 2.63 eV. The lowest hops that this calculation left to the potential are one of 7.10 Å along ⟨021⟩, with its top at 1.72 eV; one of 6.98 Å in the ac plane, at 4.15 eV by a path that bows 3.3 Å.", "No barrier is given for the easiest path, since with the charge of Sr as a simple ion, the saddle's supercell has no gap left, so either that isn't its charge or the supercell is too small.", "To the potential this lattice is squeezed, with a mean pressure of 3.5 GPa, which can shift its own values. PET-OMat learned the oxides and fluorides of Mn with a Hubbard U. PET-OMat takes no spins as input, and learned mostly from parallel ones.", "In the supercell the potential has 1.72 eV for the saddle that limits its own easiest path, and on the same structures, with no atom moved, a second potential, MACE-MPA-0, has 1.43 eV."]}, "run_times": {"this_property": ["The learned potential PET-OMat, relaxations and nudged elastic bands for a vacancy's hops, then single points of the smaller cell in MACE-MPA-0 (151 atoms, at least 4 paths, minima and saddles relaxed again with 303 atoms): 3.3 h on 16 vCPUs (AMD EPYC).", "The learned potential PET-OMat, finite-difference Hessian to precondition DFT's steps, 2 runs (151 atoms): 2.0 to 2.1 min each on 4 vCPUs (Intel Xeon).", "r²SCAN+U single point, 9 runs (151 atoms, 4 k-points, spin-polarised, charged cell): 58 s to 2.1 min each on 16 vCPUs (AMD EPYC), summing to 14 min.", "Together these used 57 vCPU-hours."]}}